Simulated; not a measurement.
{"formula": "InCl", "space_group": "P2_13", "property": "relaxed structure and ground state", "method": {"name": "optB86b-vdW", "program": "VASP 6.6.1", "in_general": "The crystal is relaxed with density functional theory in VASP, a plane-wave PAW code, using optB86b-vdW, a nonlocal van der Waals functional, with spin. DFT starts from a learned potential's guess (PET-MAD or PET-OMat) where that lies near the starting structure, and from the starting structure too where the guess goes far. A few collinear magnetic orders are tried wherever a moment survives, and the relaxation keeps the starting symmetry unless such an order lowers it. All this is at 0 K, for perfectly ordered crystals, without zero-point energy, spin–orbit coupling or a Hubbard U. VASP gives the energies, forces and stresses, and our own optimiser moves the atoms and the cell, with the stress corrected for the finite cutoff."}, "values": {"volume_Å3_per_atom": 28.66, "density_g_per_cm3": 4.35, "formation_energy_eV_per_atom": -0.983, "band_gap_eV": 2.08, "least_direct_gap_eV": 2.08, "magnetic_order": "none"}, "structure": {"cell": {"a": 12.241}, "sites": [["In", "4a", 0.0324, 0.0324, 0.0324], ["In", "4a", 0.466, 0.466, 0.466], ["In", "12b", 0.0315, 0.7522, 0.7805], ["In", "12b", 0.0305, 0.7478, 0.2825], ["Cl", "4a", 0.207, 0.207, 0.207], ["Cl", "4a", 0.7984, 0.7984, 0.7984], ["Cl", "12b", -0.0004, 0.2998, 0.9485], ["Cl", "12b", 0.0086, 0.3001, 0.4446]], "relaxed_in": "optB86b-vdW", "starting_structure": "a measured one from the Crystallography Open Database", "before_relaxation": {"space_group": "P2_13", "cell": {"a": 12.368}, "sites": [["In", "4a", 0.032, 0.032, 0.032], ["In", "4a", 0.469, 0.469, 0.469], ["In", "12b", 0.028, 0.752, 0.778], ["In", "12b", 0.0292, 0.7487, 0.2788], ["Cl", "4a", 0.2029, 0.2029, 0.2029], ["Cl", "4a", 0.7983, 0.7983, 0.7983], ["Cl", "12b", 0.004, 0.304, 0.9472], ["Cl", "12b", 0.0097, 0.3025, 0.45]]}}, "measured": ["Measured at an unlisted temperature: a = 12.368 Å (Acta Crystallographica 20, 905, 1966; COD 2310999). The relaxed volume is 3.0% smaller. In the measured cell, the relaxed fractional coordinates put every atom within 0.09 Å of its measured place."], "notes_on_the_results": {"notes": ["Relaxed InCl: space group P2_13, 64 atoms in the primitive cell, 28.66 Å³ per atom, 4.35 g/cm³", "Neighbours: In1, In2 and In3 have 6 Cl (3 at 2.89 to 2.95 and 3 at 3.36 to 3.51 Å) and 3 In at 3.51 to 3.57 Å [more Cl from 3.70 Å]. In4 has 6 Cl at 2.89 to 3.47 Å and 3 In (1 at 3.56 and 2 at 3.58 Å). Cl1 has 6 In (3 at 2.95 and 3 at 3.36 Å). Cl2 and Cl4 have 6 In (3 at 2.89 to 2.95 and 3 at 3.45 to 3.51 Å). Cl3 has 6 In at 2.89 to 3.45 Å.", "Formation energy: −0.983 eV per atom, from tetragonal In (space group I4/mmm) and Cl₂ molecules.", "Magnetism: no moments survive from a start with parallel spins.", "Band gap (optB86b-vdW): 2.08 eV, direct, at a point near k = (0.22, 0, 0.17). Here k is in the reciprocal axes of the conventional cell."]}, "run_times": {"this_calculation": ["The learned potential PET-MAD, first guess at the structure, which DFT may not use (64 atoms): 14 s on 4 vCPUs (AMD EPYC).", "VASP, optB86b-vdW single point (64 atoms, 4 k-points, spin-polarised, light settings): 15 min on 32 vCPUs (Intel Xeon).", "The learned potential PET-OMat, finite-difference Hessian to precondition DFT's relaxation, 2 runs (64 atoms): 13 to 14 s each on 4 vCPUs (AMD EPYC).", "VASP, optB86b-vdW relaxation, 2 runs (64 atoms): 40 min (3×3×3 k-mesh, 3 steps) and 55 min (4 k-points, 6 steps) on 32 vCPUs.", "VASP, optB86b-vdW single point with band energies (64 atoms, 2×2×2 k-mesh, bands at 37 k-points): 2.8 h on 32 vCPUs (Intel Xeon).", "Together these used 147 vCPU-hours."]}}